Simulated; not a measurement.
{"formula": "CaMn2O(PO4)2", "space_group": "Pnma", "property": "electric field gradients and quadrupole couplings", "method": {"name": "r²SCAN+U (U = 1.7 eV on Mn)", "program": "dft", "known_error": "In our tests on 74 crystals, none a known magnet or with a U, 83 quadrupole couplings lay typically 10% from the measured ones, but small ones can be far off, and in four salts with nearly degenerate d orbitals Fe's Mössbauer splittings were mostly 1.6 to 3 times too large."}, "notes": ["The gradients are for atoms at rest. Vzz is the tensor's principal value of largest size. A coupling is the size of eQVzz/h, for the isotope's tabulated quadrupole moment Q (Stone, IAEA, INDC(NDS)-0833, 2021). A site's number counts its element's sites in the structure's order.", "The gradients are those of the magnetic state, whose order, uneven filling of the orbitals or slight distortion can give a site a gradient or an asymmetry that the structure's symmetry forbids. Where it makes a site's atoms differ, the largest is given. An NQR line leaves out the hyperfine field of that order, which would split it.", "The remaining notes are on the crystal's structure and ground state.", "In our tests on oxides, the gap in r²SCAN with a U missed measured ones by 0.5 eV on average, and was about as often too wide as too narrow.", "r²SCAN+U can choose the wrong magnetic order, or give one to a crystal that really has none."], "caution": "Some of these results are doubtful; see the notes after them.", "values": {"sites": {"Ca": {"Vzz_1e21_V_per_m2": 2.37, "asymmetry": 0.35, "isotope": "43Ca", "quadrupole_coupling_size_MHz": 2.34, "highest_NQR_line_MHz": 0.494}, "Mn1": {"Vzz_1e21_V_per_m2": 2.88, "asymmetry": 0.52, "Vzz_axis": "at 27° to its shortest bond (to O)", "isotope": "55Mn", "quadrupole_coupling_size_MHz": 23.0, "highest_NQR_line_MHz": 6.59}, "Mn2": {"Vzz_1e21_V_per_m2": 5.3, "asymmetry": 0.22, "Vzz_axis": "at 17° to its shortest bond (to O)", "isotope": "55Mn", "quadrupole_coupling_size_MHz": 42.3, "highest_NQR_line_MHz": 12.6}, "P1": {"Vzz_1e21_V_per_m2": -1.69, "asymmetry": 0.8}, "P2": {"Vzz_1e21_V_per_m2": -0.54, "asymmetry": 0.53}, "O1": {"Vzz_1e21_V_per_m2": 10.8, "asymmetry": 0.21, "isotope": "17O", "quadrupole_coupling_size_MHz": 6.71, "highest_NQR_line_MHz": 2.0}, "O2": {"Vzz_1e21_V_per_m2": -9.7, "asymmetry": 0.1, "isotope": "17O", "quadrupole_coupling_size_MHz": 6.01, "highest_NQR_line_MHz": 1.8}, "O3": {"Vzz_1e21_V_per_m2": 7.91, "asymmetry": 0.67, "isotope": "17O", "quadrupole_coupling_size_MHz": 4.9, "highest_NQR_line_MHz": 1.37}, "O4": {"Vzz_1e21_V_per_m2": -8.36, "asymmetry": 0.86, "isotope": "17O", "quadrupole_coupling_size_MHz": 5.18, "highest_NQR_line_MHz": 1.4}, "O5": {"Vzz_1e21_V_per_m2": 7.56, "asymmetry": 0.49, "isotope": "17O", "quadrupole_coupling_size_MHz": 4.68, "highest_NQR_line_MHz": 1.35}, "O6": {"Vzz_1e21_V_per_m2": 8.77, "asymmetry": 0.54, "isotope": "17O", "quadrupole_coupling_size_MHz": 5.43, "highest_NQR_line_MHz": 1.55}, "O7": {"Vzz_1e21_V_per_m2": 9.06, "asymmetry": 0.47, "isotope": "17O", "quadrupole_coupling_size_MHz": 5.61, "highest_NQR_line_MHz": 1.62}}}, "structure": {"cell": {"a": 13.962, "b": 6.502, "c": 7.339}, "sites": [["Ca", "4c", 0.2151, 0.25, 0.1072], ["Mn", "4a", 0, 0, 0], ["Mn", "4c", 0.1157, 0.25, 0.6501], ["P", "4c", 0.3045, 0.25, 0.5865], ["P", "4c", 0.433, 0.25, 0.1201], ["O", "4c", -0.0061, 0.25, 0.5527], ["O", "4c", 0.054, 0.25, 0.8936], ["O", "4c", 0.2308, 0.25, 0.4325], ["O", "4c", 0.2412, 0.25, 0.7625], ["O", "4c", 0.4958, 0.25, 0.291], ["O", "8d", 0.1349, 0.5632, 0.62], ["O", "8d", 0.1324, 0.5574, 0.0861]], "relaxed_in": "r²SCAN+U (U = 1.7 eV on Mn)", "starting_structure": "a calculated one from the Materials Project"}, "ground_state": {"method": "r²SCAN+U", "program": "dft", "energy_above_hull_meV_per_atom": 4, "magnetic_order": "ferromagnetic", "kind_of_order_is_decided_in_this_method": false}, "notes_on_the_results": {"notes": ["By Löwdin's projections, Mn1's d orbitals hold 4.98 electrons, and dxy + dx²−y² − (dxz + dyz)/2 − dz² is +0.17, with z along the axis of Vzz; Mn2's d orbitals hold 4.96 electrons, and dxy + dx²−y² − (dxz + dyz)/2 − dz² is +0.39, with z along the axis of Vzz. These counts move charge from anions to cations, so they compare only between sites with like neighbours, and to about 0.03 electron. A positive imbalance makes Vzz more positive, but uneven p orbitals, which aren't counted, often outweigh it.", "Where the asymmetry is near 1, Vzz's sign and axis say little.", "The remaining notes are on the crystal's structure and ground state.", "The magnetic order is undecided, since the lowest states are too close to rank with confidence.", "The gap depends on the order: in r²SCAN+U and on the same k-points, another state, with opposed spins and no net moment, has a gap that is 0.08 eV wider.", "The electrons with a U may settle in several states, and this is the lowest that a search found in this cell."]}, "run_times": {"this_property": ["r²SCAN+U single point with electric field gradients (56 atoms, 64 k-points, spin-polarised): 1.7 min on 16 vCPUs (AMD EPYC).", "r²SCAN+U single point (56 atoms, 64 k-points, spin-polarised): 2.3 min on 16 vCPUs (AMD EPYC).", "Together these used 64 vCPU-minutes."]}}